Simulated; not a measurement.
{"step": "Mo(N(CH3)2)* + H* → Mo* + HN(CH3)2*", "face": "hexagonal MoSi₂(10-11)", "about": "Part of a network of reactions for the thermal atomic layer deposition of MoSi2 on itself. The slab was cut from the crystal at rev-vdW-DF2's lattice (a = 4.612, c = 6.600 Å), and is 6.8 Å thick, with its lowest 45% of atoms held and Si outermost. In rev-vdW-DF2 it had the lowest surface energy, by only 0.7%, of 24 endings of 6 low-index faces that aren't polar, each in its smallest cell, at chemical potentials midway between those of the film's equilibria with its two neighbouring solids. In rev-vdW-DF2's tests of this slab with Cl, CO and an adatom, a finer k-mesh than the energies' moved an energy of adsorption by up to 0.02 eV (1.5%), a wider cell (where the site was the same) by 0.02 eV (1.3%), and more held layers by 0.03 eV (2.0%), where the percentages are of those energies' mean size. The solid MoSi2 of a cycle's reactions is the usual form, against which this one's static energy is +0.028 eV an atom in rev-vdW-DF2. The film is taken to be this form of the crystal, though it may grow in another, or be amorphous.", "method": "Plane-wave PAW DFT in our DFT code. rev-vdW-DF2 made the structures and vibrations, from starts that learned potentials proposed, and r²SCAN+rVV10, optB88-vdW and RPBE are single points on those structures. optB88-vdW is close kin to rev-vdW-DF2, so their agreement shows little, and RPBE has no dispersion, so it binds large fragments too weakly. A star marks what is adsorbed. Each fragment is alone in its cell on a clean face, where a film that grows is crowded and rough. Energies are electronic, with no zero-point energy unless they say so. The slab is Mo18Si42, with its lowest 27 atoms held, in a cell of 1.07 nm² by 25 Å, with a dipole correction. Its k-mesh is 2×2 shifted for structures and 3×3 for energies, which are extrapolated from a Gaussian smearing of 0.2 eV. Each energy had a search for lower electronic states. rev-vdW-DF2's also tested for a magnet, and the other methods have spin only where it found one. Wavenumbers are with the slab held still, so by the reduced mass the stretch of a bond to one of its atoms is too low, by up to about half where that atom is much the lighter. Reactants and products are each at their lowest found, and apart, from runs that aren't among those timed here. Atoms count as bonded within 1.22 times the sum of their covalent radii plus 0.1 Å, and hollows of different stacking aren't told apart.", "search": "The learned potential PET-MAD began 18 scans and 40 guesses with the bonds half made, and refined the lowest. Another learned potential climbed from 32 copies of the lowest tops. DFT tried 1 of the lowest paths, and a lower one may exist. Moves between sites and conformers are taken to be faster than the step. One calculator jumped between all these structures, which is the likely cause of any warning on its trajectory's energy.", "known_errors": ["Against 15 barriers of small molecules on Ru, Rh, Ir and NiAl, derived from measurements (three are those of functionals that match molecular beams, one of them RPBE), the mean absolute error was 0.41 eV (46% of the mean size) in rev-vdW-DF2, 0.50 (55%) in r²SCAN+rVV10, 0.35 (39%) in optB88-vdW and 0.16 (18%) in RPBE. On average rev-vdW-DF2 put the 7 from the gas 0.56 eV (77%) too low, the 5 splittings on the surface 0.29 eV (31%) too low and the 3 recombinations 0.28 eV (22%) too high. In rev-vdW-DF2, 29 differences between them of over 0.2 eV (0.87 on average) were 58% off, and 86% had the right sign. So rev-vdW-DF2 missed our pass mark (0.2 eV and 25%, with differences under 50% off and 85% right in sign). RPBE met it. Trends between faces are barely tested. No measured case had a halogen, a precursor or a large ligand, or was on Mo or a silicide.", "In all 26 whole reactions that were checked against tabulated enthalpies (of metal halides, carbonyls and RuO₄), all four methods put the way from the gaseous precursor to the film too far uphill, by a mean 1.6 to 1.9 eV a molecule (47% to 57% of the mean size). Their spread doesn't show this error, and how it's shared among the steps is unknown.", "A random 162 steps were searched again on PET-MAD alone, about three times as hard and from another seed. In rev-vdW-DF2 its top was over 0.1 eV lower (about 14% of a typical barrier) in 24, and that much higher in 11. Only 10 of the lower ones were converged saddles that lead to the products, and those were at most 0.5 eV lower.", "As a test of the program alone, VASP made r²SCAN+rVV10 single points on the same structures for 1099 steps of smaller fragments without spin. Its barriers differed from our DFT code's by a mean 0.004 eV (0.6% of their mean size), and by at most 0.03."], "outcome": "The top is a saddle that was converged on DFT's forces, with a negative curvature along its mode. DFT relaxations from its two sides gave the structures before and after it. Those could stop at 0.05 eV/Å, so either may be a shelf and no true minimum. It's the highest point of a path of several stages, not all of which DFT followed.", "top_above_the_reactants_eV": {"rev-vdW-DF2": 1.7, "r²SCAN+rVV10": 2.03, "optB88-vdW": 1.71, "RPBE": 1.9, "range": "0.33 eV, 18% of their mean size (0.33 eV without RPBE)"}, "reaction_energy_eV": {"rev-vdW-DF2": 0.69, "r²SCAN+rVV10": 0.97, "optB88-vdW": 0.68, "RPBE": 0.89, "range": "0.29 eV, 36% of their mean size (0.29 eV without RPBE)", "signs": "agree"}, "rates": {"about": "By transition-state theory, at kT/h over the highest in free energy of the top and the two sides, with no tunnelling, diffusion or count of equivalent paths. Where two fragments meet, a constant is per site, and is to be multiplied by both coverages. The adsorbate's atoms vibrate harmonically on a rigid slab, with imaginary modes and those under 50 cm⁻¹ raised to that, which understates the entropy of what is loosely bound.", "°C": [200, 300, 400], "forward": {"rev-vdW-DF2_zero_point_change_to_the_top_eV": -0.06, "rev-vdW-DF2_prefactor_over_the_top_at_300_°C_per_s": "3.8e+12", "log10_rate_constant_per_s": {"rev-vdW-DF2": [-4.9, -1.8, 0.3], "r²SCAN+rVV10": [-8.4, -4.7, -2.1], "optB88-vdW": [-5.0, -1.9, 0.3], "RPBE": [-7.0, -3.6, -1.1], "range": [3.5, 2.9, 2.4], "range_without_RPBE": [3.5, 2.9, 2.4]}}, "backward": {"rev-vdW-DF2_zero_point_change_to_the_top_eV": -0.25, "rev-vdW-DF2_prefactor_over_the_top_at_300_°C_per_s": "9.5e+12", "log10_rate_constant_per_s": {"rev-vdW-DF2": [4.7, 6.2, 7.3], "r²SCAN+rVV10": [4.3, 5.9, 7.0], "optB88-vdW": [4.6, 6.1, 7.2], "RPBE": [4.8, 6.3, 7.3], "range": [0.5, 0.4, 0.3], "range_without_RPBE": [0.4, 0.3, 0.3]}}}, "in_rev-vdW-DF2": {"apart": {"Mo(N(CH3)2)*": "Mo to 1 Mo and 3 Si", "H*": "H to 1 Mo and 1 Si", "Mo*": "Mo to 2 Mo and 4 Si", "HN(CH3)2*": "N to 1 Si"}, "along_the_path": {"before": {"eV_against_the_top_on_the_structures_mesh": -1.11, "parting_Mo1–N6_Å": 1.94, "forming_N6–H11_Å": 4.16, "bonded": "Mo to 2 Mo and 4 Si; H to 2 Si"}, "top": {"eV_against_the_top_on_the_structures_mesh": 0.0, "parting_Mo1–N6_Å": 2.08, "forming_N6–H11_Å": 1.66, "bonded": "Mo to 2 Mo and 3 Si; H to 1 Si"}, "after": {"eV_against_the_top_on_the_structures_mesh": -1.3, "parting_Mo1–N6_Å": 2.28, "forming_N6–H11_Å": 1.03, "bonded": "Mo to 2 Mo and 5 Si"}}, "at_the_top": {"bonds_to_the_slab_Å": {"Mo1–Mo(s)": [2.4, 3.19], "Mo1–Si(s)": [2.52, 2.52, 2.85], "H11–Si(s)": [1.67]}, "own_bonds_Å": {"Mo1–N6": 2.08, "C2–N6": 1.47, "N6–C7": 1.47}, "bader_charge_e": -0.02, "bader_charges_e": {"Mo1": 0.59, "C2": 0.29, "N6": -1.02, "C7": 0.31}, "work_function_eV": {"clean": 5.07, "with_it": 4.19}, "d_band_centre_of_the_bonded_atoms_when_clean_eV": -0.19, "largest_move_of_a_slab_atom_Å": 0.3, "wavenumbers_cm-1": "745i 72 84 102 132 137 173 191 209 251 293 454 584 694 892 1007 1011 1060 1111 1121 1195 1381 1405 1418 1424 1434 1445 2879 2890 2938 2944 2991 3013", "structure_Å": "Mo1 0.00 0.00 0.66; C2 -1.44 -1.66 2.74; H3 -2.24 -1.10 2.22; H4 -1.34 -1.25 3.76; H5 -1.77 -2.71 2.83; N6 -0.16 -1.57 2.01; C7 0.91 -2.11 2.87; H8 0.59 -3.07 3.32; H9 1.15 -1.42 3.69; H10 1.82 -2.29 2.28; H11 -0.21 -2.86 0.97; Mo(s) 0.21 -0.55 -1.66; Mo(s) -1.20 2.32 -1.18; Si(s) 1.24 1.92 -0.40; Si(s) -1.95 -1.65 -0.59; Si(s) 2.36 -0.70 0.11; Si(s) -0.75 -4.14 0.04"}}, "run_times": ["a search for a fragment's poses with the learned potential PET-MAD (70 atoms): 577 s on 16 vCPUs (Intel Xeon).", "a search for a step's saddles with the learned potential PET-MAD (71 atoms): 3,074 s on 16 vCPUs (Intel Xeon).", "rev-vdW-DF2 search for a saddle and its ends in our DFT code, with the learned potential PET-MAD choosing the steps (71 atoms): 1,576 s on 16 vCPUs (Intel Xeon).", "rev-vdW-DF2 relaxation of a slab in our DFT code (60 atoms): 35 s on 16 vCPUs (Intel Xeon).", "rev-vdW-DF2 single point on a slab in our DFT code, with a search for lower electronic states, 3 runs (60 to 71 atoms): 21 to 321 s each on 16 vCPUs (AMD EPYC, Intel Xeon).", "r²SCAN+rVV10 single point on a slab in our DFT code, with a search for lower electronic states, 2 runs (60 to 71 atoms): 94 to 114 s each on 16 vCPUs (AMD EPYC, Intel Xeon).", "optB88-vdW single point on a slab in our DFT code, with a search for lower electronic states, 2 runs (60 to 71 atoms): 38 to 40 s each on 16 vCPUs (Intel Xeon).", "RPBE single point on a slab in our DFT code, with a search for lower electronic states, 2 runs (60 to 71 atoms): 22 to 33 s each on 16 vCPUs (AMD EPYC, Intel Xeon).", "searches for saddles and their ends with a learned potential, and not DFT (71 atoms): 28 s on one shared H100.", "rev-vdW-DF2 force constants of an adsorbate by finite differences in our DFT code, 2 runs (71 atoms): 300 to 674 s each on 16 vCPUs (AMD EPYC, Intel Xeon)."]}